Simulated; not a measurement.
{"material": "amorphous Ba₀.₇B₀.₃O₁.₁₅ on Si", "family": "amorphous insulators on silicon, germanium and other cubic channels", "design": {"channel": "Si", "host": "Ba", "guest": "B", "share": 0.3, "nitrogen": 0}, "what": "one periodic stack of amorphous Ba₀.₇B₀.₃O₁.₁₅ and Si(001), with two interfaces", "formula": "Ba37B16O77Si88", "method": "A stack is periodic, with two abrupt interfaces on Si(001), and has no native oxide, interlayer, hydrogen or fixed charge. The insulator has just enough extra anions to take the electrons of the faces' cut bonds. The insulator was melted and quenched between the faces by the learned potential PET-MAD, with every mass set to 25 u, under restraints that keep the channel whole, its back bonds free of anions, the anions apart and the film unpolarised. Then r²SCAN relaxed it for up to about eight steps at one k-point, with the channel's inner planes held, and lined up the two sides by the potentials at their atoms. The insulator's edges are medians over 6 cells of the glass alone, which PET-MAD quenched and r²SCAN relaxed. They are from PBE0 with 1/ε∞ of exact exchange, in one snapshot of PET-MAD's zero-point and 300 K vibrations. The channel's edges are HSE06's at r²SCAN's lattice, with the valence edge raised as spin–orbit coupling raises r²SCAN's. The code is our DFT code, but for the channel's lattice and spin–orbit shift and the glass's ε∞, which are VASP's.", "check_against_measurements": {"summary": "This method failed its check, against internal photoemission from one group on 12 channels and photoemission from seven groups on silicon. Between channels, a change in the insulator's conduction edge over the channel's valence edge was 0.68 eV off (root mean square), where 0.5 was allowed and predicting no change gives 0.70. A change of insulator was 0.69 eV off for electrons, against 0.64, and 0.87 for holes, against 0.92. Without silica, both were about twice as far off as predicting no change. Against internal photoemission, the conduction edges of insulators other than silica lay 0.5 eV too low on silicon, on average, and 0.5 eV too high on germanium. Barriers for holes were 0.7 eV too high on average, and Al₂O₃'s and HfO₂'s on silicon 0.9 to 2.3 eV too high. Nine of the alloy channels weren't compared, SiGe among them. The channel's gap, which the barrier for electrons subtracts, is unchecked, as are the density, the permittivity and the bonds.", "properties": {}}, "caveats": ["The potential feels no long-range field, and it sets where the ions near the interface end up, and so the interface's dipole. Melting eight pairs again in r²SCAN moved their mean barriers by up to 0.7 eV, and the standard errors leave that out.", "A stack has a gap if r²SCAN gives it over 0.3 eV at its one k-point. The others are averaged in, and the mean is unsound if they are the majority.", "By our own rule, a cell is partly crystallised if its cations' strongest Bragg peak is over half a perfect crystal's. Glassy ones have 0.15 to 0.4 of it, and some lie between.", "The hybrid's gaps of these glasses can miss those of real films by about 2 eV either way. Silica's is 9.9 eV against a measured 8.9 (Afanas'ev and Stesmans, 2000)."], "this_stack": {"electron_barrier_ev": 0.692, "hole_barrier_ev": 3.261, "r2scan_gap_at_one_k_point_ev": 1.212}, "mean_of_all_stacks": {"electron_barrier_ev": 1.39, "hole_barrier_ev": 2.564, "percent_with_a_gap": 90.0}, "partly_crystallised": false, "strongest_bragg_peak_of_the_cations": 0.14, "mean_atom_of_the_channel_faces": {"bonds_to_insulator_anions": 2.0, "bonds_to_insulator_cations": 0.0, "bonds_along_the_face": 0.0, "share_with_under_four_bonds": 0.0}, "largest_force_left_ev_angstrom": 0.131, "quench_ps": 13.8, "structure_from_learned_potential": {"lattice_angstrom": [[10.88, 0.0, 0.0], [0.0, 10.88, 0.0], [0.0, 0.0, 36.665]], "sites_fractional": [["Si", 0.0154, 0.0252, 0.3736], ["Si", 0.2269, 0.2322, 0.3747], ["Si", 0.976, 0.4814, 0.373], ["Si", 0.2628, 0.7709, 0.3737], ["Si", 0.4691, 0.9835, 0.3744], ["Si", 0.7661, 0.2712, 0.3671], ["Si", 0.5127, 0.525, 0.3715], ["Si", 0.7278, 0.7279, 0.3723], ["Si", 0.1241, 0.3766, 0.3362], ["Si", 0.3684, 0.1261, 0.3359], ["Si", 0.1212, 0.8785, 0.3364], ["Si", 0.3698, 0.63, 0.3349], ["Si", 0.6189, 0.3803, 0.3338], ["Si", 0.8765, 0.1258, 0.3331], ["Si", 0.621, 0.8783, 0.337], ["Si", 0.8727, 0.6251, 0.3351], ["Si", 0.0024, 0.2521, 0.2968], ["Si", 0.2479, 0.9995, 0.2975], ["Si", 0.9995, 0.7508, 0.2983], ["Si", 0.2488, 0.5001, 0.298], ["Si", 0.4968, 0.2486, 0.298], ["Si", 0.748, 0.9986, 0.2979], ["Si", 0.4995, 0.7522, 0.2976], ["Si", 0.7493, 0.5008, 0.2966], ["Si", 0.125, 0.125, 0.2596], ["Si", 0.375, 0.375, 0.2596], ["Si", 0.125, 0.625, 0.2596], ["Si", 0.375, 0.875, 0.2596], ["Si", 0.625, 0.125, 0.2596], ["Si", 0.875, 0.375, 0.2596], ["Si", 0.625, 0.625, 0.2596], ["Si", 0.875, 0.875, 0.2596], ["Si", 0.0, 0.0, 0.2225], ["Si", 0.25, 0.25, 0.2225], ["Si", 0.0, 0.5, 0.2225], ["Si", 0.25, 0.75, 0.2225], ["Si", 0.5, 0.0, 0.2225], ["Si", 0.75, 0.25, 0.2225], ["Si", 0.5, 0.5, 0.2225], ["Si", 0.75, 0.75, 0.2225], ["Si", 0.125, 0.375, 0.1855], ["Si", 0.375, 0.125, 0.1855], ["Si", 0.125, 0.875, 0.1855], ["Si", 0.375, 0.625, 0.1855], ["Si", 0.625, 0.375, 0.1855], ["Si", 0.875, 0.125, 0.1855], ["Si", 0.625, 0.875, 0.1855], ["Si", 0.875, 0.625, 0.1855], ["Si", 0.0, 0.25, 0.1484], ["Si", 0.25, 0.0, 0.1484], ["Si", 0.0, 0.75, 0.1484], ["Si", 0.25, 0.5, 0.1484], ["Si", 0.5, 0.25, 0.1484], ["Si", 0.75, 0.0, 0.1484], ["Si", 0.5, 0.75, 0.1484], ["Si", 0.75, 0.5, 0.1484], ["Si", 0.125, 0.125, 0.1113], ["Si", 0.375, 0.375, 0.1113], ["Si", 0.125, 0.625, 0.1113], ["Si", 0.375, 0.875, 0.1113], ["Si", 0.625, 0.125, 0.1113], ["Si", 0.875, 0.375, 0.1113], ["Si", 0.625, 0.625, 0.1113], ["Si", 0.875, 0.875, 0.1113], ["Si", 0.0, 1.0, 0.0735], ["Si", 0.2511, 0.2494, 0.0729], ["Si", 0.0021, 0.5005, 0.0735], ["Si", 0.2493, 0.7508, 0.0749], ["Si", 0.5025, 0.997, 0.0734], ["Si", 0.7486, 0.2522, 0.075], ["Si", 0.5032, 0.4976, 0.0734], ["Si", 0.7517, 0.7491, 0.0725], ["Si", 0.1303, 0.3791, 0.0355], ["Si", 0.376, 0.1211, 0.0362], ["Si", 0.1265, 0.875, 0.0366], ["Si", 0.3761, 0.626, 0.0386], ["Si", 0.6315, 0.3761, 0.0353], ["Si", 0.8727, 0.1287, 0.0383], ["Si", 0.6301, 0.8744, 0.0341], ["Si", 0.8794, 0.6258, 0.035], ["Si", 0.9828, 0.2675, 0.0021], ["Si", 0.272, 0.9734, 0.9987], ["Si", 0.0239, 0.7355, 0.9978], ["Si", 0.2385, 0.5284, 0.9986], ["Si", 0.5205, 0.2297, 0.0009], ["Si", 0.7356, 0.0292, 0.9981], ["Si", 0.4798, 0.7611, 0.9997], ["Si", 0.7792, 0.4792, 0.997], ["O", 0.1166, 0.8355, 0.7173], ["Ba", 0.4998, 0.7314, 0.5689], ["Ba", 0.1644, 0.7322, 0.5482], ["O", 0.2131, 0.7251, 0.4128], ["Ba", 0.9908, 0.7591, 0.4429], ["B", 0.6803, 0.3185, 0.858], ["O", 0.852, 0.6799, 0.6781], ["O", 0.1122, 0.8767, 0.4977], ["O", 0.2505, 0.4251, 0.7964], ["B", 0.0755, 0.6532, 0.8498], ["Ba", 0.423, 0.0889, 0.9206], ["O", 0.9574, 0.1075, 0.6563], ["O", 0.786, 0.2985, 0.8377], ["O", 0.5054, 0.0335, 0.4144], ["O", 0.4633, 0.3932, 0.6955], ["O", 0.5534, 0.567, 0.7254], ["O", 0.4998, 0.7272, 0.8374], ["Ba", 0.3579, 0.3678, 0.5337], ["O", 0.4449, 0.8668, 0.885], ["Ba", 0.2658, 0.7237, 0.9193], ["B", 0.205, 0.2032, 0.6386], ["O", 0.2345, 0.0725, 0.8696], ["Ba", 0.5964, 0.0445, 0.5234], ["B", 0.0459, 0.4821, 0.5251], ["O", 0.3771, 0.8672, 0.9893], ["O", 0.3897, 0.1485, 0.5088], ["O", 0.7098, 0.6617, 0.5267], ["Ba", 0.6635, 0.3987, 0.7787], ["Ba", 0.9698, 0.3267, 0.5907], ["O", 0.3081, 0.924, 0.7459], ["Ba", 0.5152, 0.4735, 0.931], ["O", 0.7438, 0.6199, 0.7886], ["O", 0.7401, 0.8577, 0.6576], ["O", 0.0673, 0.2195, 0.8732], ["B", 0.6281, 0.4928, 0.6022], ["O", 0.9246, 0.284, 0.6938], ["Ba", 0.4054, 0.3265, 0.8438], ["O", 0.8773, 0.4167, 0.7431], ["O", 0.873, 0.3715, 0.3806], ["O", 0.13, 0.6311, 0.9879], ["Ba", 0.731, 0.9949, 0.4322], ["O", 0.0478, 0.2742, 0.7485], ["Ba", 0.9148, 0.2789, 0.4501], ["Ba", 0.1091, 0.9056, 0.643], ["B", 0.7353, 0.7853, 0.5251], ["O", 0.5094, 0.4483, 0.492], ["O", 0.768, 0.8232, 0.7218], ["B", 0.5424, 0.1165, 0.7846], ["O", 0.467, 0.2775, 0.963], ["O", 0.4619, 0.486, 0.4109], ["O", 0.5122, 0.0517, 0.5925], ["O", 0.0172, 0.52, 0.4137], ["O", 0.9821, 0.7902, 0.9591], ["O", 0.6153, 0.6025, 0.6203], ["O", 0.7303, 0.1901, 0.4822], ["Ba", 0.4854, 0.2643, 0.634], ["Ba", 0.2834, 0.2527, 0.732], ["O", 0.8872, 0.377, 0.988], ["Ba", 0.7705, 0.068, 0.7122], ["O", 0.5357, 0.4428, 0.5808], ["O", 0.2164, 0.2433, 0.6037], ["O", 0.5169, 0.7004, 0.9613], ["O", 0.4434, 0.8219, 0.5059], ["B", 0.0004, 0.2114, 0.671], ["B", 0.5371, 0.8066, 0.8681], ["O", 0.3545, 0.4896, 0.7437], ["O", 0.7329, 0.5312, 0.9585], ["O", 0.3885, 0.5658, 0.8685], ["B", 0.1875, 0.1856, 0.879], ["Ba", 0.7198, 0.3816, 0.5295], ["O", 0.723, 0.8546, 0.5575], ["Ba", 0.0183, 0.019, 0.9299], ["O", 0.418, 0.5719, 0.8016], ["B", 0.7856, 0.7866, 0.6856], ["O", 0.0448, 0.5654, 0.8761], ["Ba", 0.7223, 0.4855, 0.6796], ["O", 0.6606, 0.8165, 0.8738], ["B", 0.9551, 0.3276, 0.7302], ["B", 0.3346, 0.4979, 0.7814], ["O", 0.2899, 0.5004, 0.9582], ["Ba", 0.5724, 0.6562, 0.4655], ["Ba", 0.0214, 0.3743, 0.8174], ["O", 0.2762, 0.2814, 0.4132], ["O", 0.2681, 0.2683, 0.8958], ["Ba", 0.2996, 0.9138, 0.8254], ["O", 0.1542, 0.7495, 0.8573], ["O", 0.1182, 0.1307, 0.3848], ["O", 0.7742, 0.7687, 0.412], ["O", 0.7686, 0.8475, 0.4936], ["O", 0.7943, 0.9892, 0.9599], ["O", 0.9603, 0.9807, 0.4122], ["O", 0.0363, 0.2088, 0.9656], ["Ba", 0.4734, 0.9348, 0.6531], ["O", 0.7399, 0.43, 0.6065], ["O", 0.72, 0.2167, 0.4053], ["Ba", 0.9349, 0.6655, 0.751], ["O", 0.6284, 0.4345, 0.8582], ["Ba", 0.3064, 0.9503, 0.4643], ["O", 0.5214, 0.0088, 0.804], ["O", 0.0154, 0.6399, 0.8164], ["O", 0.6117, 0.118, 0.6683], ["O", 0.4542, 0.2075, 0.7805], ["Ba", 0.7545, 0.041, 0.6127], ["Ba", 0.5133, 0.2703, 0.4417], ["O", 0.2295, 0.0064, 0.9578], ["O", 0.1584, 0.511, 0.5088], ["Ba", 0.8421, 0.6894, 0.5995], ["Ba", 0.0906, 0.4005, 0.925], ["O", 0.2778, 0.1153, 0.6542], ["O", 0.3071, 0.8398, 0.6047], ["O", 0.0033, 0.8633, 0.5856], ["O", 0.9717, 0.3886, 0.5122], ["O", 0.0109, 0.5436, 0.5571], ["O", 0.6196, 0.121, 0.989], ["Ba", 0.3002, 0.0412, 0.5676], ["B", 0.4299, 0.6184, 0.8384], ["Ba", 0.7945, 0.6149, 0.8517], ["Ba", 0.7238, 0.0544, 0.8394], ["Ba", 0.2414, 0.5014, 0.4384], ["Ba", 0.9328, 0.9887, 0.53], ["O", 0.6196, 0.6269, 0.3818], ["O", 0.6632, 0.1382, 0.7731], ["Ba", 0.584, 0.7579, 0.7662], ["Ba", 0.7411, 0.7672, 0.9445], ["B", 0.4603, 0.487, 0.7198], ["O", 0.3678, 0.875, 0.3846], ["B", 0.2124, 0.879, 0.7317], ["O", 0.6132, 0.2212, 0.8729], ["O", 0.8372, 0.1763, 0.5639], ["O", 0.1141, 0.262, 0.6617]]}, "structure_after_r2scan": {"lattice_angstrom": [[10.88, 0.0, 0.0], [0.0, 10.88, 0.0], [0.0, 0.0, 36.665]], "sites_fractional": [["Si", 0.0179, 0.0244, 0.3719], ["Si", 0.2277, 0.233, 0.3727], ["Si", 0.9774, 0.4832, 0.3709], ["Si", 0.2657, 0.7711, 0.3722], ["Si", 0.4739, 0.982, 0.3721], ["Si", 0.7686, 0.2719, 0.3677], ["Si", 0.513, 0.5253, 0.3706], ["Si", 0.7299, 0.7261, 0.3705], ["Si", 0.1248, 0.3773, 0.335], ["Si", 0.3705, 0.1258, 0.3353], ["Si", 0.1227, 0.8775, 0.3356], ["Si", 0.3705, 0.6291, 0.3342], ["Si", 0.6192, 0.3782, 0.3343], ["Si", 0.876, 0.1263, 0.333], ["Si", 0.6239, 0.8775, 0.336], ["Si", 0.8732, 0.6248, 0.3336], ["Si", 0.0023, 0.2517, 0.2964], ["Si", 0.2487, 0.9996, 0.297], ["Si", 0.0001, 0.7511, 0.2975], ["Si", 0.2495, 0.5003, 0.2972], ["Si", 0.4978, 0.2488, 0.2975], ["Si", 0.7491, 0.9992, 0.2973], ["Si", 0.5002, 0.7519, 0.2972], ["Si", 0.7484, 0.4992, 0.2964], ["Si", 0.125, 0.125, 0.2596], ["Si", 0.375, 0.375, 0.2596], ["Si", 0.125, 0.625, 0.2596], ["Si", 0.375, 0.875, 0.2596], ["Si", 0.625, 0.125, 0.2596], ["Si", 0.875, 0.375, 0.2596], ["Si", 0.625, 0.625, 0.2596], ["Si", 0.875, 0.875, 0.2596], ["Si", 0.0, 0.0, 0.2225], ["Si", 0.25, 0.25, 0.2225], ["Si", 0.0, 0.5, 0.2225], ["Si", 0.25, 0.75, 0.2225], ["Si", 0.5, 0.0, 0.2225], ["Si", 0.75, 0.25, 0.2225], ["Si", 0.5, 0.5, 0.2225], ["Si", 0.75, 0.75, 0.2225], ["Si", 0.125, 0.375, 0.1855], ["Si", 0.375, 0.125, 0.1855], ["Si", 0.125, 0.875, 0.1855], ["Si", 0.375, 0.625, 0.1855], ["Si", 0.625, 0.375, 0.1855], ["Si", 0.875, 0.125, 0.1855], ["Si", 0.625, 0.875, 0.1855], ["Si", 0.875, 0.625, 0.1855], ["Si", 0.0, 0.25, 0.1484], ["Si", 0.25, 0.0, 0.1484], ["Si", 0.0, 0.75, 0.1484], ["Si", 0.25, 0.5, 0.1484], ["Si", 0.5, 0.25, 0.1484], ["Si", 0.75, 0.0, 0.1484], ["Si", 0.5, 0.75, 0.1484], ["Si", 0.75, 0.5, 0.1484], ["Si", 0.125, 0.125, 0.1113], ["Si", 0.375, 0.375, 0.1113], ["Si", 0.125, 0.625, 0.1113], ["Si", 0.375, 0.875, 0.1113], ["Si", 0.625, 0.125, 0.1113], ["Si", 0.875, 0.375, 0.1113], ["Si", 0.625, 0.625, 0.1113], ["Si", 0.875, 0.875, 0.1113], ["Si", 0.9999, 0.9995, 0.0737], ["Si", 0.2509, 0.2492, 0.0732], ["Si", 0.002, 0.5007, 0.0736], ["Si", 0.2482, 0.7513, 0.0749], ["Si", 0.5008, 0.9973, 0.0735], ["Si", 0.7474, 0.2524, 0.075], ["Si", 0.5025, 0.498, 0.0735], ["Si", 0.7517, 0.7485, 0.0727], ["Si", 0.1293, 0.3778, 0.036], ["Si", 0.3728, 0.1202, 0.0361], ["Si", 0.1244, 0.8739, 0.0363], ["Si", 0.3743, 0.6257, 0.039], ["Si", 0.6287, 0.3757, 0.0352], ["Si", 0.8704, 0.1259, 0.039], ["Si", 0.6272, 0.8722, 0.0349], ["Si", 0.8783, 0.6247, 0.0349], ["Si", 0.9802, 0.2655, 0.0038], ["Si", 0.2701, 0.9717, 0.9985], ["Si", 0.0237, 0.7325, 0.9977], ["Si", 0.2373, 0.5269, 0.9996], ["Si", 0.5188, 0.227, 0.0013], ["Si", 0.7323, 0.0257, 0.9995], ["Si", 0.4772, 0.7601, 0.0], ["Si", 0.7788, 0.4762, 0.9975], ["O", 0.1386, 0.7782, 0.7151], ["Ba", 0.512, 0.6867, 0.5605], ["Ba", 0.1683, 0.7137, 0.5461], ["O", 0.219, 0.7282, 0.4122], ["Ba", 0.9955, 0.7572, 0.4404], ["B", 0.6995, 0.2953, 0.8584], ["O", 0.8584, 0.6495, 0.6756], ["O", 0.1313, 0.8674, 0.4969], ["O", 0.2723, 0.3937, 0.7965], ["B", 0.0924, 0.6324, 0.8478], ["Ba", 0.4319, 0.071, 0.9247], ["O", 0.981, 0.0601, 0.662], ["O", 0.8094, 0.2835, 0.8395], ["O", 0.5126, 0.0305, 0.4123], ["O", 0.4647, 0.3672, 0.6937], ["O", 0.5753, 0.5243, 0.7261], ["O", 0.5144, 0.7026, 0.8382], ["Ba", 0.3955, 0.3433, 0.5282], ["O", 0.4602, 0.8499, 0.8839], ["Ba", 0.2604, 0.7042, 0.917], ["B", 0.2263, 0.1616, 0.6418], ["O", 0.2724, 0.08, 0.861], ["Ba", 0.6018, 0.0129, 0.5194], ["B", 0.0772, 0.4579, 0.5196], ["O", 0.3793, 0.8697, 0.9883], ["O", 0.3994, 0.1213, 0.5046], ["O", 0.7342, 0.6418, 0.5266], ["Ba", 0.6815, 0.3732, 0.7794], ["Ba", 0.0083, 0.3214, 0.5982], ["O", 0.3266, 0.8545, 0.7482], ["Ba", 0.5175, 0.468, 0.9332], ["O", 0.7558, 0.5974, 0.7898], ["O", 0.7535, 0.832, 0.655], ["O", 0.0826, 0.1888, 0.8757], ["B", 0.6532, 0.4639, 0.5985], ["O", 0.9412, 0.2463, 0.6942], ["Ba", 0.4233, 0.2952, 0.8451], ["O", 0.8846, 0.3919, 0.7391], ["O", 0.8755, 0.3735, 0.3803], ["O", 0.1302, 0.6289, 0.9873], ["Ba", 0.7375, 0.9882, 0.4311], ["O", 0.0605, 0.2597, 0.7495], ["Ba", 0.9531, 0.2483, 0.4423], ["Ba", 0.1315, 0.8685, 0.642], ["B", 0.7546, 0.7665, 0.5239], ["O", 0.5575, 0.4168, 0.4893], ["O", 0.7717, 0.791, 0.7192], ["B", 0.5646, 0.0888, 0.7823], ["O", 0.4656, 0.2701, 0.9626], ["O", 0.4635, 0.4872, 0.4106], ["O", 0.5236, 0.0423, 0.5868], ["O", 0.0223, 0.5271, 0.4108], ["O", 0.9818, 0.7854, 0.9584], ["O", 0.6278, 0.5725, 0.6162], ["O", 0.7917, 0.1413, 0.4854], ["Ba", 0.4975, 0.2393, 0.6298], ["Ba", 0.2975, 0.2326, 0.7328], ["O", 0.8857, 0.3733, 0.9883], ["Ba", 0.777, 0.036, 0.7096], ["O", 0.5671, 0.4054, 0.5769], ["O", 0.2387, 0.2079, 0.6076], ["O", 0.5147, 0.697, 0.9618], ["O", 0.4771, 0.8013, 0.4997], ["B", 0.0207, 0.1683, 0.6744], ["B", 0.5514, 0.7862, 0.8678], ["O", 0.3703, 0.4673, 0.744], ["O", 0.7332, 0.5264, 0.9584], ["O", 0.3982, 0.5435, 0.8688], ["B", 0.2074, 0.172, 0.8784], ["Ba", 0.772, 0.3526, 0.5262], ["O", 0.7329, 0.8375, 0.5556], ["Ba", 0.0101, 0.0161, 0.9333], ["O", 0.4322, 0.5489, 0.802], ["B", 0.7935, 0.7572, 0.6829], ["O", 0.0722, 0.5534, 0.8774], ["Ba", 0.7341, 0.4532, 0.6767], ["O", 0.6752, 0.7957, 0.8734], ["B", 0.9665, 0.3022, 0.7294], ["B", 0.3528, 0.4716, 0.7819], ["O", 0.291, 0.4953, 0.9593], ["Ba", 0.6099, 0.6343, 0.4611], ["Ba", 0.0433, 0.3494, 0.8197], ["O", 0.2755, 0.2825, 0.4116], ["O", 0.2792, 0.2552, 0.8979], ["Ba", 0.3232, 0.8965, 0.8242], ["O", 0.1664, 0.7349, 0.8513], ["O", 0.1173, 0.1336, 0.3837], ["O", 0.7793, 0.7631, 0.4105], ["O", 0.7903, 0.8245, 0.4922], ["O", 0.79, 0.9838, 0.961], ["O", 0.9666, 0.9807, 0.4114], ["O", 0.0355, 0.204, 0.9676], ["Ba", 0.4992, 0.9089, 0.6428], ["O", 0.7697, 0.4121, 0.6041], ["O", 0.7288, 0.2166, 0.4068], ["Ba", 0.941, 0.6336, 0.7497], ["O", 0.6426, 0.409, 0.8594], ["Ba", 0.3237, 0.9262, 0.4597], ["O", 0.5488, 0.9743, 0.7985], ["O", 0.0278, 0.6037, 0.8161], ["O", 0.6375, 0.0994, 0.6621], ["O", 0.472, 0.1756, 0.7794], ["Ba", 0.7879, 0.0189, 0.6092], ["Ba", 0.5125, 0.2656, 0.435], ["O", 0.2276, 0.0045, 0.9573], ["O", 0.1984, 0.491, 0.5105], ["Ba", 0.8513, 0.6687, 0.5972], ["Ba", 0.1044, 0.382, 0.9271], ["O", 0.298, 0.0724, 0.6565], ["O", 0.3281, 0.8135, 0.5973], ["O", 0.0162, 0.8393, 0.5862], ["O", 0.0087, 0.3824, 0.4975], ["O", 0.0279, 0.504, 0.5524], ["O", 0.6179, 0.1183, 0.9891], ["Ba", 0.3048, 0.0194, 0.5625], ["B", 0.443, 0.5949, 0.8391], ["Ba", 0.8066, 0.5886, 0.8538], ["Ba", 0.7429, 0.0278, 0.8383], ["Ba", 0.2391, 0.501, 0.4367], ["Ba", 0.9473, 0.9885, 0.524], ["O", 0.6216, 0.6256, 0.3809], ["O", 0.6854, 0.1199, 0.7726], ["Ba", 0.589, 0.7286, 0.7652], ["Ba", 0.74, 0.761, 0.9469], ["B", 0.4741, 0.4555, 0.7194], ["O", 0.3715, 0.875, 0.3826], ["B", 0.233, 0.8147, 0.7319], ["O", 0.6339, 0.1928, 0.8704], ["O", 0.9004, 0.1658, 0.5687], ["O", 0.1345, 0.2191, 0.6652]]}, "definitions": "The barrier for holes is the channel's valence edge less the insulator's, and that for electrons is the insulator's conduction edge less the channel's. By our own rule, the glass's valence edge passes over one filled level for every 20 anions, which in oxides usually puts it 0.2 to 0.7 eV under the highest, and with nitrogen can put it further. Its conduction edge passes over up to as many empty levels that are spread over fewer than ten atoms.", "run_times": ["r²SCAN and HSE06 on the channel's crystal in our DFT code (8 atoms): 26 s on 16 vCPUs (Intel Xeon).", "melt, quench and vibrations of the glass with PET-MAD, 6 runs (101 atoms): 914 to 1,956 s each on 4 vCPUs (AMD EPYC, Intel Xeon).", "r²SCAN relaxation of the glass in our DFT code, 6 runs (101 atoms): 551 to 1,514 s each on 16 vCPUs (Intel Xeon).", "levels of the glass in our DFT code, once with HSE06 and twice with dielectric-dependent PBE0, 6 runs (101 atoms): 337 to 526 s each on 16 vCPUs (Intel Xeon).", "melt and quench of the insulator on the channel with PET-MAD, 10 runs (218 atoms): 871 to 1,357 s each on 16 vCPUs (AMD EPYC).", "r²SCAN relaxation of the stack in our DFT code, 10 runs (218 atoms): 170 to 433 s each on 16 vCPUs (AMD EPYC, Intel Xeon)."]}